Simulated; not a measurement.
{"formula": "KNaGdTaO5", "space_group": "P4/nmm", "property": "vacancy", "of": {"defect": "O vacancy", "site": ["O", "8j", 0.018, 0.018, 0.6677], "charge": 0}, "method": {"name": "r²SCAN supercell, relaxed in a fixed cell", "program": "dft", "known_error": "In 25 pure metals the vacancy's energy was 0.3 eV from the measured one on average and up to 1.1 eV off, and O's in twelve oxides 0.8 eV and up to 1.9; no alloy or metallic compound was checked, and of magnetic compounds only two oxides, whose O vacancies were 0.3 and 0.9 eV too high."}, "notes": ["It is in a ferromagnetic supercell of 72 atoms that repeats every 11.3 Å.", "In the compound the chemical potential of O is at most its element's, and wherever it is lower, the vacancy costs less by as much.", "Only the neutral defect was calculated, though in a crystal with a gap a charged one may cost less.", "An element's sites are numbered in the order in which the structure lists them.", "The values leave out spin–orbit coupling.", "The remaining notes are on the crystal's structure and ground state.", "In a wide-gap oxide of Ti, V, Nb, Ta, Mo or W, the gap in r²SCAN is typically 0 to 15% below the measured edge of absorption, by our tests.", "r²SCAN can choose the wrong magnetic order, or give one to a crystal that really has none."], "caution": "The crystal's structure or ground state is in some doubt; see the notes after the results.", "values": {"formation_energy_with_its_atom_put_in_its_element_eV": 6.27, "the_same_with_no_atom_moved_eV": 6.46, "element_as": "O₂ molecules", "change_of_net_moment_muB": 0.0}, "structure": {"origin_choice": 2, "cell": {"a": 5.666, "c": 8.215}, "sites": [["K", "2a", 0.75, 0.25, 0], ["Na", "2c", 0.25, 0.25, 0.2413], ["Gd", "2b", 0.75, 0.25, 0.5], ["Ta", "2c", 0.25, 0.25, 0.7394], ["O", "2c", 0.25, 0.25, 0.9641], ["O", "8j", 0.018, 0.018, 0.6677]], "relaxed_in": "r²SCAN", "starting_structure": "a calculated one from the Materials Project"}, "ground_state": {"method": "r²SCAN", "program": "dft", "energy_above_hull_meV_per_atom": 0, "magnetic_order": "ferromagnetic", "kind_of_order_is_decided_in_this_method": false}, "notes_on_the_results": {"notes": ["Of the sites that DFT relaxed, the cheapest is O2.", "Relaxing moves the nearest atoms: 1 Ta by 0.07 Å outwards; 1 Na by 0.01 Å inwards.", "The crystal's gap in r²SCAN is 3.72 eV, and the vacancy leaves 2.0 electrons in it, about 2.4 eV above the valence band.", "A learned potential (PET-OMat) gave DFT its first guess, and found no other low minimum by pushing the atoms around this vacancy. DFT also started from the undistorted crystal, and that gave the form that counts. Also relaxed: O2 from its first guess, 1.37 eV higher (its largest move is O's 1.09 Å, its shortest new contact is K–O at 2.73 Å and its highest filled level lies about 3.7 eV above the valence band). A further site was relaxed only with that potential, which can't rule out O1.", "The remaining notes are on the crystal's structure and ground state.", "The magnetic order is undecided, since the lowest states are too close to rank with confidence.", "The gap depends on the order: in r²SCAN and on the same k-points, another state, with opposed spins and no net moment, has a gap that is 0.31 eV wider."]}, "run_times": {"this_property": ["The learned potential PET-OMat, relaxations of a supercell with a vacancy (71 atoms, 2 defect positions): 2.0 min on 16 vCPUs (AMD EPYC).", "r²SCAN relaxation in a fixed cell, 3 runs (2×2×2 k-mesh, spin-polarised): from 86 s (71 atoms, 8 steps) to 2.2 min (71 atoms, 11 steps) on 16 vCPUs (AMD EPYC), summing to 5.0 min.", "r²SCAN single point, 4 runs (71 atoms, spin-polarised): from 41 s (2×2×2 k-mesh) to 68 s (16 k-points) on 16 vCPUs (AMD EPYC), summing to 3.5 min.", "r²SCAN single point, 2 runs (18 atoms, spin-polarised): 18 s (32 k-points) and 22 s (64 k-points) on 4 vCPUs (AMD EPYC).", "Together these used 2.9 vCPU-hours.", "Its runs, timed or not, include those on the perfect crystal, but not any shared ones behind its element's energy."]}}